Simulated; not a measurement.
{"material": "amorphous TiO₂", "defect": "interstitial H", "method": "These results are calculated by density functional theory, in the hybrid HSE06 unless a key names another functional. The film is modelled by 6 periodic cells, with no surface, which were chosen from 8 for a low energy and a wide gap. First the learned potential PET-MAD-S 1.6 quenched them from the melt at about 50 K/ps, with springs to keep hot anions from pairing. r²SCAN then aged each by keeping whichever of over 100 local disturbances lowered it, and r²SCAN+rVV10 relaxed it to zero stress. Plain r²SCAN then relaxed its atoms once more. Each site is a random hollow of a cell. The film only relaxes about the defect, and isn't melted or annealed with it, so an impurity that was there during growth may be bonded otherwise. The search can move the defect by a bond or more, and to another place at each charge. Our plane-wave PAW DFT code relaxed each charge at fixed volume and spin, first in r²SCAN (500 eV) from distorted starts and from the neighbouring charges' structures, and then in HSE06 (450 eV) from the best of those, at Γ. Spin–orbit coupling and zero-point motion are left out. Charged cells have Kumagai and Oba's correction, and vertical levels that of Gake et al., both in our own code, with the film's dielectric constants from perturbation theory in r²SCAN, at Γ in one to three of its cells. A carrier that is trapped away from the defect gets a point charge of its own, even in a neutral cell. Where such a neutral has one pair and no spin, the defect's point charge is shifted by the dipole of the ions' moves. With a distant carrier the correction is rough, and can be off by more than the error stated below.", "known_error": "In our tests, mostly on vacancies, H and main-group guests in oxides and nitrides, a site's thermodynamic level in HSE06 moved by 0.05 eV in VASP at the same structures (root mean square), by 0.2 in a cell four times as large, and by 0.2 with 60% more starts, which moved a mean of six sites by 0.1. Most hardly moved, and a few by 1 eV or more. Those starts moved HSE06's vertical levels by 0.4 eV, and formation energies in both HSE06 and r²SCAN by 0.2, apart from two sites in Si₃N₄. Where we compared them, HSE06's gaps of such cells lay from about 1.5 eV under measured ones (SiO₂ and AlN) to about 1 over (Nb₂O₅), so whether a level near an edge is in a real film's gap isn't settled.", "check_against_measurements": "In HSE06, eleven vertical levels in amorphous oxides were 0.9 eV from measured absorption, photoemission and detrapping energies (root mean square), which misses our bar of 0.6, though an absorption also has the attraction that these leave out. The error in a change was 1.2 eV, against 2.1 for predicting none. HSE06's thermodynamic levels in two silicate glasses failed against redox potentials in melts: under 80% of pairs were in order, and changes were worse than predicting none. A melt compensates each charge and these cells don't, and the errors follow the defect's charge, by about 1 eV for each unit.", "definitions": "A level is the Fermi level at which two relaxed charges are equal in energy, whatever barrier lies between them. A vertical level keeps the atoms of its first charge, and has no attraction between electron and hole. Each method's edges are its own highest filled and lowest empty levels of the same cell with nothing added. They can be tail states, and they and the film's own traps can lie on the miscoordinated atoms that a fast quench leaves. U is the level at which a charge gains an electron less that at which it loses one. It is given only at sites where every carrier is on or beside the defect, so its mean needn't be the difference of the mean levels. A carrier counts as spread if under about half of it lies in a sphere of 15 atoms' volume. So small a cell can't hold a shallow, hydrogen-like state. A state with no unpaired electron is spin-restricted. Each method has its own state of each charge, which is the lowest that it found before any correction, except that one with a spread carrier has to be 0.7 eV lower to count, and one with a carrier trapped elsewhere 0.5 eV. Charges that weren't tried can be lower, as the film itself can trap further carriers. A bond is any contact within 0.45 Å of the covalent radii's sum that no third atom bridges at over 80°. But two cations, or two anions, that have two N or O neighbours in common count as bonded only if they share a filled orbital near the gap. Formation energies have the Fermi level at the method's own valence edge, and exchange atoms with H₂ molecules. They leave out what the glass itself gained, where undoing the defect shows a gain. An atom's spin or share is that in its Voronoi cell. Where a state lists contacts between the film's cations, two that have an N or O neighbour in common appear only if they share a filled orbital near the gap. A real bond can be missing from that list.", "charges_tried": ["+1", "0", "−1"], "site": "2 of 12", "place_angstrom": [1.28, 5.58, 6.57], "the_host_cells_atoms_by_number_of_bonds_in_r2scan": {"O": {"2": 16, "3": 46, "4": 10}, "Ti": {"5": 8, "6": 26, "7": 2}}, "structure_before_relaxing_made_from_the_r2scan_host": {"lattice_angstrom": [[10.793, -0.065, -0.27], [-0.067, 10.968, -0.284], [-0.276, -0.288, 10.715]], "positions_angstrom": {"O1": [7.68, 6.9, 1.8], "O2": [7.91, 8.21, 5.47], "O3": [10.62, 1.47, -0.19], "O4": [2.48, 8.18, 9.56], "O5": [7.06, 0.1, 5.81], "O6": [9.34, 9.24, 10.44], "O7": [0.48, 2.34, 2.52], "O8": [8.64, 2.74, 4.87], "O9": [9.69, 10.28, 5.7], "O10": [10.11, 0.92, 4.14], "O11": [2.57, 9.88, 7.36], "O12": [8.84, 8.46, 7.78], "O13": [8.07, 4.98, 10.7], "O14": [4.33, 8.24, 6.93], "O15": [4.32, 9.82, 9.29], "O16": [4.97, 2.05, 4.67], "O17": [9.86, 8.01, 3.84], "O18": [8.25, 10.81, 8.24], "O19": [2.88, 0.3, 4.16], "O20": [3.62, 3.24, 7.32], "O21": [2.43, 6.11, 8.13], "O22": [8.29, 9.58, 2.93], "O23": [10.29, 6.23, 5.7], "O24": [3.7, 8.66, 4.06], "O25": [3.19, 6.56, 1.28], "O26": [7.42, 1.4, 3.32], "O27": [0.3, 3.58, 5.52], "O28": [8.16, 3.48, 1.76], "O29": [2.38, 2.29, 10.95], "O30": [8.43, 4.74, 6.47], "O31": [6.6, 2.62, 6.76], "O32": [1.12, 6.57, 0.01], "O33": [5.7, 4.17, 8.3], "O34": [7.05, 7.51, 9.61], "O35": [1.03, 5.68, 3.93], "O36": [1.36, 1.11, 6.26], "O37": [6.39, 9.19, 7.71], "O38": [5.96, 7.65, 3.84], "O39": [5.81, 10.2, 2.46], "O40": [5.01, 2.38, 9.98], "O41": [9.69, 2.17, 7.36], "O42": [9.18, 0.67, 1.75], "O43": [7.97, 2.4, 9.58], "O44": [7.0, 10.34, -0.1], "O45": [4.77, 6.48, 9.31], "O46": [5.75, 0.61, 8.55], "O47": [2.72, 3.16, 4.46], "O48": [0.59, 8.34, 7.14], "O49": [8.39, 5.83, 3.86], "O50": [1.73, 4.38, 1.92], "O51": [5.93, 4.85, 0.42], "O52": [4.22, 0.58, 0.74], "O53": [0.42, 10.17, 2.49], "O54": [2.4, 7.18, 5.72], "O55": [1.58, -0.3, 0.36], "O56": [0.13, 0.1, 8.54], "O57": [4.55, 3.57, 2.22], "O58": [5.46, 7.79, 1.02], "O59": [10.3, 5.99, 1.4], "O60": [1.02, 9.45, 4.84], "O61": [9.71, 6.04, 8.53], "O62": [3.93, 5.65, 4.1], "O63": [3.25, 9.34, 1.69], "O64": [4.84, 5.87, 6.65], "O65": [3.21, 4.57, 9.9], "O66": [4.19, 0.79, 6.79], "O67": [9.92, 4.03, 3.16], "O68": [1.45, 7.81, 3.03], "O69": [10.62, 3.69, 10.07], "O70": [6.11, 4.32, 4.86], "O71": [7.11, 6.44, 7.26], "O72": [6.73, 1.64, 0.95], "Ti73": [6.8, 1.71, 5.08], "Ti74": [9.37, 1.26, 8.88], "Ti75": [3.12, 1.49, 5.43], "Ti76": [2.88, 6.72, -0.52], "Ti77": [1.0, 2.9, 0.78], "Ti78": [0.69, 7.38, 4.84], "Ti79": [9.46, 4.66, 4.98], "Ti80": [4.55, 10.14, 7.52], "Ti81": [5.34, 11.38, 10.14], "Ti82": [0.75, 10.3, 6.89], "Ti83": [3.88, 4.9, 8.06], "Ti84": [4.17, 7.09, 5.09], "Ti85": [10.0, 9.93, 3.7], "Ti86": [7.85, 7.73, 3.62], "Ti87": [5.73, 7.37, 8.01], "Ti88": [4.15, 3.65, 0.41], "Ti89": [9.19, 2.19, 3.0], "Ti90": [4.51, 3.84, 3.96], "Ti91": [1.5, 6.31, 1.97], "Ti92": [8.02, 9.75, 6.44], "Ti93": [6.54, 4.63, 6.6], "Ti94": [3.15, 10.07, -0.01], "Ti95": [9.02, 6.75, 7.08], "Ti96": [10.62, 10.78, 0.53], "Ti97": [1.13, 3.84, 3.64], "Ti98": [7.22, 3.37, 0.14], "Ti99": [9.9, 5.3, 10.18], "Ti100": [4.94, 8.68, 2.54], "Ti101": [7.38, 0.04, 2.01], "Ti102": [5.18, 2.3, 7.91], "Ti103": [2.29, 7.95, 7.55], "Ti104": [6.54, 6.63, 0.21], "Ti105": [10.45, 1.89, 5.76], "Ti106": [2.18, 9.62, 3.31], "Ti107": [7.88, 9.18, 9.34], "Ti108": [8.73, 5.3, 2.02], "H109": [1.28, 5.58, 6.57]}}, "gap_in_hse06_ev": 4.27, "gap_in_r2scan_ev": 3.01, "levels": [{"charges": "+1/0", "above_valence_edge_in_hse06_ev": 3.57, "below_conduction_edge_in_hse06_ev": 0.7, "above_valence_edge_in_r2scan_ev": 2.82, "notes_on_hse06": ["Here a carrier lies mainly on the film's atoms beyond the defect's first neighbours at charge 0, in a trap that the film has anyway or that the defect made."]}, {"charges": "0/−1", "above_valence_edge_in_hse06_ev": 3.64, "below_conduction_edge_in_hse06_ev": 0.63, "above_valence_edge_in_r2scan_ev": 2.97, "notes_on_hse06": ["Here a carrier lies mainly on the film's atoms beyond the defect's first neighbours at charge 0 and −1, in a trap that the film has anyway or that the defect made."]}], "states_in_hse06": [{"charge": "+1", "unpaired_electrons": 0, "carriers": "on or beside the defect", "lowest_of_the_charges_tried_at_fermi_levels": "below 3.57 eV", "formation_energy_in_hse06_ev": -3.43, "formation_energy_in_r2scan_ev": -2.62, "correction_included_in_hse06_ev": 0.07, "bonds_of_the_added_H": "O at 0.96 Å", "unpaired_electrons_tried_in_either_method": [0], "starts": {"HSE06": 1, "r²SCAN": 13}, "largest_force_ev_per_angstrom": 0.038, "relaxed_positions_of_atoms_that_moved_over_0.15_angstrom": {"O21": [2.26, 6.05, 8.14], "O45": [4.63, 6.51, 9.23], "O48": [0.6, 8.45, 7.34], "Ti84": [3.99, 7.08, 5.17], "Ti103": [2.27, 8.09, 7.63], "H109": [1.43, 5.63, 7.9]}}, {"charge": "0", "unpaired_electrons": 1, "carriers": "some trapped elsewhere in the film", "lowest_of_the_charges_tried_at_fermi_levels": "above 3.57 eV and below 3.64 eV", "formation_energy_in_hse06_ev": 0.14, "formation_energy_in_r2scan_ev": 0.21, "correction_included_in_hse06_ev": 0.02, "bonds_of_the_added_H": "O at 0.96 Å", "atoms_with_most_spin": [{"atom": "Ti89", "spin": 0.73, "from_the_added_atom_angstrom": 6.5, "bonds": "O at 2.01, O at 2.04, O at 2.04, O at 2.05, O at 2.09, O at 2.09, O at 2.18 Å"}], "unpaired_electrons_tried_in_either_method": [1], "starts": {"HSE06": 4, "r²SCAN": 31}, "largest_force_ev_per_angstrom": 0.028, "relaxed_positions_of_atoms_that_moved_over_0.15_angstrom": {"O21": [2.25, 6.05, 8.14], "O45": [4.6, 6.52, 9.21], "O48": [0.6, 8.45, 7.35], "Ti76": [2.98, 6.73, -0.42], "Ti84": [4.0, 7.08, 5.15], "Ti103": [2.27, 8.09, 7.62], "H109": [1.41, 5.64, 7.91]}}, {"charge": "−1", "unpaired_electrons": 2, "carriers": "some trapped elsewhere in the film", "lowest_of_the_charges_tried_at_fermi_levels": "above 3.64 eV", "formation_energy_in_hse06_ev": 3.78, "formation_energy_in_r2scan_ev": 3.17, "correction_included_in_hse06_ev": -0.01, "bonds_of_the_added_H": "O at 0.96 Å", "atoms_with_most_spin": [{"atom": "Ti83", "spin": 0.84, "from_the_added_atom_angstrom": 2.8, "bonds": "O at 1.90, O at 2.00, O at 2.06, O at 2.08, O at 2.09, O at 2.12 Å"}, {"atom": "Ti89", "spin": 0.75, "from_the_added_atom_angstrom": 6.6, "bonds": "O at 2.02, O at 2.03, O at 2.05, O at 2.05, O at 2.08, O at 2.10, O at 2.18 Å"}], "other_minima": [{"uncorrected_energy_over_this_in_hse06_ev": 0.29, "unpaired_electrons": 0}], "unpaired_electrons_tried_in_either_method": [0, 2], "starts": {"HSE06": 2, "r²SCAN": 22}, "largest_force_ev_per_angstrom": 0.036, "relaxed_positions_of_atoms_that_moved_over_0.15_angstrom": {"O21": [2.12, 6.09, 8.2], "O45": [4.54, 6.53, 9.14], "O48": [0.61, 8.42, 7.28], "H109": [1.24, 5.73, 8.06]}}]}